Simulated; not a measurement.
{"material": "amorphous Ta₀.₇Ti₀.₃O₂.₃₅ on monolayer MoS₂", "family": "amorphous insulators on monolayer channels", "design": {"channel": "MoS2", "host": "Ta", "guest": "Ti", "share": 0.3, "nitrogen": 0}, "what": "one periodic stack of amorphous Ta₀.₇Ti₀.₃O₂.₃₅ and monolayer MoS₂, with two interfaces", "formula": "Mo12Ta24Ti10H8O84S24", "method": "A stack is periodic, with one perfect trigonal prismatic sheet of 12 formula units between the two faces of a film of the insulator. The film was melted and quenched alone by the learned potential PET-MAD, with every mass set to 25 u, and four hydrogens on each face, which extra anions balance (two H₂O in an oxide). Restraints kept it within 21 Å, the anions apart, and each hydrogen on an anion near its face. That potential, with D3's dispersion, laid the sheet on the film and set the stack's height. Then r²SCAN+rVV10 relaxed its atoms for up to about eight steps at Γ, and r²SCAN at one other k-point lined up the sheet and the film's middle by the potentials at their atoms. The insulator's edges are medians over 6 cells of the glass alone, which PET-MAD quenched and r²SCAN relaxed. They are from PBE0 with 1/ε∞ of exact exchange, in one snapshot of PET-MAD's zero-point and 300 K vibrations. The sheet is cut from the 2H crystal, as r²SCAN+rVV10 relaxes that. Its edges are the free sheet's in HSE06, each moved as spin–orbit coupling moves r²SCAN's. The code is our DFT code, but for the crystal, the spin–orbit shifts and the glass's ε∞, which are VASP's.", "check_against_measurements": {"summary": "This method failed its check, against 20 barriers for holes by photoemission on MoS₂ and WS₂ of one or more layers. A change of insulator was 1.31 eV off (root mean square), where 0.5 was allowed and predicting no change gives 1.28. The values were 1.0 eV off, and the worst, one each of TiO₂ and ZnO, 2.5 eV. Three changes of channel on silica were 0.95 eV off, against 0.57. Six conduction edges by internal photoemission were from 0.4 eV too low to 1.4 eV too high. These figures are from before hydrogen was tethered to the anions in the melt. The channel's gap, which the barrier for electrons subtracts, is unchecked, as are the density, the permittivity and the bonds.", "properties": {}}, "caveats": ["The barriers rest on the dipoles of the film's faces, which the potential and the assumed amount of hydrogen set, and the standard errors leave that out. The potential feels no long-range field, and nothing keeps a film unpolarised. So a stack's barriers are for the film's middle, between faces whose own can differ by 2 eV. An insulator that is grown on a sheet may meet it quite differently, and its screening of the sheet's gap isn't included.", "A stack has a gap if r²SCAN gives it over 0.3 eV at its one k-point. The others are averaged in, and the mean is unsound if they are the majority.", "By our own rule, a cell is partly crystallised if its cations' strongest Bragg peak is over half a perfect crystal's. Glassy ones have 0.15 to 0.4 of it, and some lie between.", "The hybrid's gaps of these glasses can miss those of real films by about 2 eV either way. Silica's is 9.9 eV against a measured 8.9 (Afanas'ev and Stesmans, 2000).", "The quick quench leaves defects in some films, such as molecules of water, or silicon with under four anions."], "this_stack": {"electron_barrier_ev": 0.766, "hole_barrier_ev": 2.344, "r2scan_gap_at_one_k_point_ev": 1.898}, "mean_of_all_stacks": {"electron_barrier_ev": 0.908, "hole_barrier_ev": 2.202, "percent_with_a_gap": 100.0}, "partly_crystallised": false, "strongest_bragg_peak_of_the_cations": 0.222, "closest_pair_across_without_hydrogen": {"atoms": "S–O", "angstrom": 2.75}, "hydrogens_on_no_anion": 0, "quench_ps": 13.8, "structure_from_learned_potential": {"lattice_angstrom": [[11.0, 0.0, 0.0], [-5.5, 9.526, 0.0], [0.0, 0.0, 26.62]], "sites_fractional": [["Mo", 0.1702, 0.6688, 0.0599], ["S", 0.8359, 0.3346, 0.0016], ["S", 0.8376, 0.3362, 0.1186], ["Mo", 0.337, 0.0021, 0.0598], ["S", 0.0028, 0.6681, 0.0013], ["S", 0.0014, 0.6697, 0.1171], ["Mo", 0.1715, 0.1698, 0.0588], ["S", 0.8351, 0.8355, 0.0013], ["S", 0.8363, 0.8359, 0.1183], ["Mo", 0.3375, 0.5025, 0.0597], ["S", 0.0034, 0.1687, 0.0011], ["S", 0.007, 0.1707, 0.1171], ["Mo", 0.5021, 0.8343, 0.0604], ["S", 0.1708, 0.5027, 0.0014], ["S", 0.1707, 0.5021, 0.1181], ["Mo", 0.5032, 0.3358, 0.0597], ["S", 0.1706, 0.0017, 0.0008], ["S", 0.1689, 0.0023, 0.1174], ["Mo", 0.6693, 0.6687, 0.0599], ["S", 0.3384, 0.3373, 0.001], ["S", 0.3367, 0.3358, 0.1179], ["Mo", 0.8374, 0.0025, 0.0602], ["S", 0.5034, 0.6694, 0.0017], ["S", 0.5033, 0.6685, 0.1184], ["Mo", 0.6696, 0.1693, 0.0606], ["S", 0.3369, 0.8352, 0.0017], ["S", 0.336, 0.8356, 0.1186], ["Mo", 0.8351, 0.5013, 0.0597], ["S", 0.504, 0.1692, 0.0018], ["S", 0.5026, 0.1696, 0.1185], ["Mo", 0.002, 0.8357, 0.0591], ["S", 0.6694, 0.5024, 0.0014], ["S", 0.669, 0.502, 0.1182], ["Mo", 0.0041, 0.3356, 0.0595], ["S", 0.6686, 0.0018, 0.0031], ["S", 0.67, 0.0024, 0.1186], ["O", 0.6458, 0.4828, 0.3295], ["Ta", 0.1682, 0.1589, 0.7644], ["O", 0.2233, 0.0922, 0.6251], ["O", 0.0774, 0.8303, 0.5981], ["Ti", 0.7189, 0.3951, 0.2831], ["O", 0.724, 0.9962, 0.5993], ["O", 0.1152, 0.8715, 0.5033], ["O", 0.5765, 0.4856, 0.7324], ["O", 0.1099, 0.6445, 0.2161], ["O", 0.4562, 0.8861, 0.7203], ["O", 0.7942, 0.2902, 0.2537], ["O", 0.3366, 0.8312, 0.5537], ["Ta", 0.3908, 0.4483, 0.7295], ["O", 0.097, 0.6105, 0.4052], ["O", 0.4849, 0.0648, 0.6162], ["Ta", 0.4042, 0.1609, 0.6514], ["O", 0.5967, 0.0363, 0.5134], ["O", 0.4841, 0.3451, 0.4108], ["Ta", 0.6487, 0.4993, 0.5784], ["O", 0.0571, 0.2713, 0.618], ["O", 0.3674, 0.7568, 0.4399], ["O", 0.5132, 0.3406, 0.6265], ["O", 0.2926, 0.3603, 0.7879], ["O", 0.4108, 0.628, 0.7526], ["Ti", 0.1888, 0.769, 0.3413], ["O", 0.8038, 0.2938, 0.4516], ["Ta", 0.9303, 0.173, 0.8488], ["O", 0.2978, 0.6862, 0.3446], ["Ta", 0.3634, 0.1572, 0.4056], ["O", 0.9893, 0.414, 0.6714], ["O", 0.0569, 0.6272, 0.4976], ["O", 0.7739, 0.9881, 0.7986], ["O", 0.2189, 0.6521, 0.6739], ["O", 0.3024, 0.4678, 0.6697], ["O", 0.1633, 0.865, 0.3974], ["O", 0.2045, 0.1716, 0.3685], ["O", 0.5551, 0.7347, 0.5214], ["O", 0.0547, 0.007, 0.7224], ["O", 0.2598, 0.0989, 0.2331], ["O", 0.5173, 0.192, 0.716], ["O", 0.3045, 0.5063, 0.465], ["Ta", 0.3968, 0.0852, 0.2704], ["O", 0.55, 0.0481, 0.7926], ["O", 0.9193, 0.9546, 0.6307], ["O", 0.0165, 0.1395, 0.4455], ["O", 0.4499, 0.0639, 0.4389], ["O", 0.8586, 0.9456, 0.5245], ["O", 0.5736, 0.9749, 0.3774], ["Ti", 0.6771, 0.825, 0.6369], ["O", 0.0513, 0.2489, 0.7391], ["O", 0.755, 0.6464, 0.5303], ["Ta", 0.26, 0.5662, 0.4025], ["O", 0.5452, 0.2735, 0.2593], ["O", 0.4089, 0.1182, 0.3407], ["O", 0.0436, 0.1035, 0.8233], ["O", 0.0951, 0.1324, 0.5463], ["Ta", 0.2817, 0.6878, 0.7386], ["Ta", 0.9069, 0.4321, 0.4031], ["O", 0.1158, 0.5206, 0.7621], ["O", 0.7685, 0.1678, 0.7173], ["O", 0.252, 0.814, 0.7811], ["Ta", 0.0324, 0.7394, 0.4455], ["O", 0.2419, 0.1193, 0.4624], ["O", 0.89, 0.0051, 0.366], ["Ta", 0.8426, 0.151, 0.2646], ["Ta", 0.5585, 0.5359, 0.3765], ["O", 0.7976, 0.5196, 0.6257], ["Ti", 0.5201, 0.9394, 0.5831], ["O", 0.0762, 0.3202, 0.8852], ["Ta", 0.9298, 0.1067, 0.5809], ["O", 0.0051, 0.2278, 0.307], ["Ti", 0.944, 0.5672, 0.6621], ["O", 0.8045, 0.0772, 0.899], ["O", 0.6361, 0.3317, 0.8077], ["O", 0.8089, 0.3687, 0.3459], ["O", 0.2628, 0.5298, 0.569], ["O", 0.2854, 0.0895, 0.7916], ["O", 0.8707, 0.2219, 0.5461], ["O", 0.5006, 0.7991, 0.6234], ["O", 0.6257, 0.7233, 0.3499], ["O", 0.8616, 0.5708, 0.4235], ["Ta", 0.0461, 0.1845, 0.3736], ["O", 0.6782, 0.891, 0.4403], ["Ta", 0.1426, 0.7442, 0.5546], ["O", 0.499, 0.0125, 0.2352], ["Ti", 0.7313, 0.2351, 0.5152], ["Ta", 0.0579, 0.0278, 0.4872], ["O", 0.8829, 0.0996, 0.2074], ["O", 0.6886, 0.8706, 0.7043], ["O", 0.3675, 0.4969, 0.3691], ["Ta", 0.9559, 0.3457, 0.7404], ["O", 0.6373, 0.6222, 0.4388], ["Ta", 0.069, 0.9277, 0.6583], ["O", 0.6509, 0.6538, 0.6203], ["Ta", 0.1631, 0.471, 0.6292], ["Ta", 0.5206, 0.9352, 0.4441], ["O", 0.8781, 0.2788, 0.809], ["Ti", 0.9912, 0.6871, 0.2491], ["Ta", 0.373, 0.0005, 0.7588], ["O", 0.3118, 0.2503, 0.7082], ["O", 0.0654, 0.5824, 0.6002], ["O", 0.996, 0.7421, 0.6868], ["O", 0.0142, 0.6605, 0.3153], ["Ti", 0.399, 0.5558, 0.5237], ["Ti", 0.6966, 0.9078, 0.3591], ["O", 0.9191, 0.8369, 0.4496], ["O", 0.6844, 0.3552, 0.543], ["O", 0.8357, 0.4526, 0.7257], ["Ta", 0.7263, 0.7735, 0.4867], ["O", 0.4762, 0.454, 0.5429], ["O", 0.7097, 0.9824, 0.2958], ["O", 0.0713, 0.3804, 0.3935], ["O", 0.2762, 0.9789, 0.6954], ["O", 0.8136, 0.5479, 0.2419], ["O", 0.0096, 0.8581, 0.2303], ["O", 0.2577, 0.8883, 0.2899], ["Ta", 0.6528, 0.9947, 0.7438], ["Ti", 0.6495, 0.3688, 0.7426], ["H", 0.1637, 0.0176, 0.2308], ["H", 0.1037, 0.5544, 0.2185], ["H", 0.9359, 0.8798, 0.2248], ["H", 0.4695, 0.9147, 0.239], ["H", 0.1702, 0.3783, 0.8726], ["H", 0.8194, 0.9357, 0.789], ["H", 0.6283, 0.2437, 0.8186], ["H", 0.7507, 0.045, 0.93]]}, "structure_after_r2scan": {"lattice_angstrom": [[11.0, 0.0, 0.0], [-5.5, 9.526, 0.0], [0.0, 0.0, 26.62]], "sites_fractional": [["Mo", 0.1747, 0.6964, 0.0589], ["S", 0.8407, 0.3622, 0.0001], ["S", 0.8428, 0.3636, 0.1178], ["Mo", 0.3418, 0.0293, 0.0591], ["S", 0.008, 0.696, 1.0], ["S", 0.0071, 0.6968, 0.1168], ["Mo", 0.1758, 0.1968, 0.0581], ["S", 0.841, 0.8633, 0.0004], ["S", 0.8427, 0.8634, 0.1179], ["Mo", 0.3421, 0.5294, 0.0588], ["S", 0.008, 0.1955, 0.9999], ["S", 0.0115, 0.1985, 0.1167], ["Mo", 0.5073, 0.862, 0.0596], ["S", 0.1755, 0.5301, 0.0001], ["S", 0.1747, 0.5288, 0.117], ["Mo", 0.5085, 0.363, 0.0589], ["S", 0.1758, 0.0294, 0.9997], ["S", 0.1743, 0.0299, 0.117], ["Mo", 0.6752, 0.6964, 0.0592], ["S", 0.3428, 0.3638, 0.9998], ["S", 0.3414, 0.3624, 0.1174], ["Mo", 0.8429, 0.0303, 0.0595], ["S", 0.5087, 0.6967, 0.0006], ["S", 0.5081, 0.6954, 0.118], ["Mo", 0.6751, 0.197, 0.0596], ["S", 0.3418, 0.8627, 0.0005], ["S", 0.3404, 0.8623, 0.1181], ["Mo", 0.8413, 0.5293, 0.0587], ["S", 0.5087, 0.1962, 0.0006], ["S", 0.5078, 0.1964, 0.118], ["Mo", 0.0081, 0.8632, 0.0584], ["S", 0.6749, 0.53, 0.0003], ["S", 0.6751, 0.5292, 0.1178], ["Mo", 0.0083, 0.3627, 0.0583], ["S", 0.6745, 0.0294, 0.0019], ["S", 0.6754, 0.0297, 0.1181], ["O", 0.6469, 0.4769, 0.3303], ["Ta", 0.1677, 0.1527, 0.7672], ["O", 0.2239, 0.0844, 0.6248], ["O", 0.0777, 0.8212, 0.6002], ["Ti", 0.7176, 0.3848, 0.2836], ["O", 0.7196, 0.9816, 0.5987], ["O", 0.1101, 0.8611, 0.5044], ["O", 0.5764, 0.4822, 0.7312], ["O", 0.109, 0.6394, 0.2179], ["O", 0.4537, 0.8802, 0.7188], ["O", 0.7939, 0.2822, 0.2539], ["O", 0.3355, 0.8233, 0.5535], ["Ta", 0.3892, 0.441, 0.7284], ["O", 0.0958, 0.6013, 0.4072], ["O", 0.4856, 0.0581, 0.617], ["Ta", 0.404, 0.1548, 0.652], ["O", 0.5956, 0.0291, 0.5148], ["O", 0.4824, 0.3366, 0.411], ["Ta", 0.6484, 0.4905, 0.5774], ["O", 0.0546, 0.2625, 0.6182], ["O", 0.3686, 0.7489, 0.4401], ["O", 0.5155, 0.334, 0.6271], ["O", 0.2933, 0.3535, 0.7873], ["O", 0.405, 0.6191, 0.752], ["Ti", 0.1867, 0.7607, 0.3416], ["O", 0.8043, 0.2854, 0.4527], ["Ta", 0.9215, 0.1637, 0.8453], ["O", 0.2966, 0.678, 0.3456], ["Ta", 0.3624, 0.1483, 0.406], ["O", 0.9876, 0.4064, 0.6716], ["O", 0.0551, 0.6185, 0.4984], ["O", 0.7778, 0.985, 0.7959], ["O", 0.2152, 0.6443, 0.674], ["O", 0.2994, 0.4602, 0.669], ["O", 0.1624, 0.856, 0.3984], ["O", 0.2026, 0.1618, 0.3697], ["O", 0.5542, 0.7254, 0.5223], ["O", 0.055, 0.0026, 0.7237], ["O", 0.255, 0.0892, 0.2349], ["O", 0.5154, 0.1848, 0.7168], ["O", 0.3037, 0.4978, 0.4652], ["Ta", 0.3929, 0.0748, 0.2705], ["O", 0.5502, 0.0372, 0.792], ["O", 0.9247, 0.9513, 0.6319], ["O", 0.0175, 0.1347, 0.4465], ["O", 0.4509, 0.0573, 0.4397], ["O", 0.8578, 0.9366, 0.5254], ["O", 0.5734, 0.9676, 0.3779], ["Ti", 0.6684, 0.812, 0.6366], ["O", 0.0461, 0.2407, 0.7423], ["O", 0.7559, 0.6385, 0.5302], ["Ta", 0.2585, 0.5579, 0.4028], ["O", 0.5429, 0.2635, 0.2609], ["O", 0.4045, 0.1056, 0.3414], ["O", 0.0454, 0.0987, 0.8252], ["O", 0.0937, 0.125, 0.5466], ["Ta", 0.2757, 0.6788, 0.7389], ["Ta", 0.905, 0.4223, 0.4034], ["O", 0.1081, 0.5133, 0.7617], ["O", 0.7661, 0.1577, 0.7137], ["O", 0.252, 0.8091, 0.7811], ["Ta", 0.0294, 0.7291, 0.4458], ["O", 0.2404, 0.1081, 0.4631], ["O", 0.8886, 0.9987, 0.3676], ["Ta", 0.8442, 0.1436, 0.2645], ["Ta", 0.5568, 0.5279, 0.3765], ["O", 0.7985, 0.5174, 0.6258], ["Ti", 0.5174, 0.9319, 0.5831], ["O", 0.0631, 0.3199, 0.8787], ["Ta", 0.9286, 0.0931, 0.5822], ["O", 0.0051, 0.2201, 0.3076], ["Ti", 0.9448, 0.562, 0.6619], ["O", 0.7998, 0.066, 0.8963], ["O", 0.6388, 0.3347, 0.8075], ["O", 0.8039, 0.3552, 0.3469], ["O", 0.2631, 0.523, 0.5688], ["O", 0.2864, 0.0837, 0.7925], ["O", 0.8674, 0.2111, 0.548], ["O", 0.4945, 0.789, 0.6239], ["O", 0.6225, 0.7153, 0.3506], ["O", 0.8595, 0.5619, 0.4233], ["Ta", 0.0456, 0.1778, 0.3742], ["O", 0.6778, 0.8837, 0.4416], ["Ta", 0.1412, 0.7376, 0.5549], ["O", 0.4959, 0.0028, 0.2358], ["Ti", 0.7328, 0.2269, 0.5164], ["Ta", 0.0563, 0.0201, 0.4873], ["O", 0.8874, 0.0929, 0.2082], ["O", 0.6853, 0.8588, 0.7038], ["O", 0.3646, 0.4861, 0.3696], ["Ta", 0.9497, 0.3363, 0.7403], ["O", 0.6342, 0.6138, 0.4393], ["Ta", 0.0739, 0.9224, 0.6608], ["O", 0.6458, 0.6429, 0.6194], ["Ta", 0.1594, 0.4615, 0.6283], ["Ta", 0.5207, 0.928, 0.4447], ["O", 0.8595, 0.2667, 0.8071], ["Ti", 0.989, 0.6789, 0.2507], ["Ta", 0.3754, 0.9954, 0.7598], ["O", 0.3096, 0.2433, 0.7078], ["O", 0.0633, 0.5724, 0.5999], ["O", 0.9969, 0.735, 0.6888], ["O", 0.0111, 0.6492, 0.3175], ["Ti", 0.3986, 0.5464, 0.5238], ["Ti", 0.6957, 0.9012, 0.3588], ["O", 0.9175, 0.8297, 0.4498], ["O", 0.6858, 0.3481, 0.5441], ["O", 0.8306, 0.4429, 0.7245], ["Ta", 0.7254, 0.7653, 0.4866], ["O", 0.475, 0.4428, 0.5425], ["O", 0.7104, 0.9744, 0.2957], ["O", 0.0687, 0.372, 0.3936], ["O", 0.2743, 0.9722, 0.6958], ["O", 0.8129, 0.5392, 0.2429], ["O", 0.0055, 0.8506, 0.2332], ["O", 0.2522, 0.877, 0.2895], ["Ta", 0.6505, 0.9862, 0.7414], ["Ti", 0.6473, 0.3653, 0.742], ["H", 0.1586, 0.0075, 0.2319], ["H", 0.0901, 0.5492, 0.2056], ["H", 0.9311, 0.8666, 0.222], ["H", 0.4677, 0.9047, 0.2379], ["H", 0.1593, 0.3522, 0.8874], ["H", 0.8184, 0.9271, 0.7875], ["H", 0.6749, 0.2758, 0.8206], ["H", 0.76, 0.0515, 0.93]]}, "definitions": "The barrier for holes is the channel's valence edge less the insulator's, and that for electrons is the insulator's conduction edge less the channel's. By our own rule, the glass's valence edge passes over one filled level for every 20 anions, which in oxides usually puts it 0.2 to 0.7 eV under the highest, and with nitrogen can put it further. Its conduction edge passes over up to as many empty levels that are spread over fewer than ten atoms.", "run_times": ["r²SCAN and HSE06 on the channel in our DFT code, 2 runs (3 to 12 atoms): 8 to 30 s each on 16 vCPUs (AMD EPYC, Intel Xeon).", "melt, quench and vibrations of the glass with PET-MAD, 6 runs (97 atoms): 1,392 to 2,177 s each on 4 vCPUs (AMD EPYC).", "r²SCAN relaxation of the glass in our DFT code, 6 runs (97 atoms): 193 to 1,051 s each on 16 vCPUs (AMD EPYC, Intel Xeon).", "levels of the glass in our DFT code, once with HSE06 and twice with dielectric-dependent PBE0, 6 runs (97 atoms): 262 to 552 s each on 16 vCPUs (AMD EPYC, Intel Xeon).", "melt and quench of the film with PET-MAD, 16 runs (126 atoms): 960 to 2,723 s each on 4 vCPUs (AMD EPYC, Intel Xeon).", "relaxation of the sheet on the film with PET-MAD and D3, 16 runs (162 atoms): 347 to 624 s each on 4 vCPUs (AMD EPYC).", "r²SCAN+rVV10 relaxation of the stack in our DFT code, 16 runs (162 atoms): 69 to 230 s each on 16 vCPUs (AMD EPYC, Intel Xeon)."]}